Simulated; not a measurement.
{"formula": "LiCe2Ag3S6", "space_group": "C2/m", "property": "refractive index and optical absorption", "method": {"name": "r²SCAN by independent particles, moved to HSE06's gap, without excitons, local fields, phonons or spin–orbit coupling", "program": "dft", "known_error": "In our tests on 54 crystals with direct gaps over 1.2 eV, it missed the refractive index measured below the gap by 3% on average, while Abbe numbers were about a quarter too high, and absorption near the edge was often only half the measured."}, "notes": ["The onsets share the error of HSE06's gap. In our three tests on gaps that end in an empty f level, HSE06 without spin–orbit coupling lay 0 to 1.1 eV above the measured optical gap.", "Coordinates of k are in the reciprocal axes of the conventional cell.", "The remaining notes are on the crystal's structure and ground state.", "r²SCAN leaves the 4f electron of trivalent Ce at the Fermi level, which can make an insulator a metal. A partly filled 4f shell has several states in r²SCAN, and a calculation can end in one that is up to 0.1 eV per atom above the lowest.", "r²SCAN puts Cu's and Ag's filled d levels too high, so such a compound's gap is typically 0.6 to 1.1 eV too narrow, and can close."], "caution": "Some of these results are doubtful; see the notes after them.", "structure": {"cell": {"a": 16.152, "b": 4.116, "c": 7.677, "beta": 99.6}, "sites": [["Li", "2a", 0, 0, 0], ["Ag", "2c", 0, 0, 0.5], ["Ag", "4i", 0.3312, 0, 0.1664], ["Ce", "4i", 0.3447, 0, 0.6813], ["S", "4i", 0.1674, 0, 0.0895], ["S", "4i", 0.1691, 0, 0.5664], ["S", "4i", 0.4934, 0, 0.2441]], "relaxed_in": "r²SCAN", "starting_structure": "a calculated one from the Alexandria database"}, "values": {"refractive_index_at_long_wavelengths": 3.13, "electronic_permittivity": 9.79, "refractive_index_at_589_nm": 3.35, "refractive_index_at_589_nm_by_polarisation": {"at 16° from c": 3.01, "along b": 3.38, "at 25° from a": 3.63}, "birefringence_at_long_wavelengths": 0.314, "birefringence_at_589_nm": 0.618, "abbe_number": null, "onset_of_direct_absorption_at_1_per_μm_eV": 1.39, "onset_above_band_gap_eV": 0.12, "onset_of_direct_absorption_at_10_per_μm_eV": 1.58, "direct_absorption_at_589_nm_per_μm": 30, "efficiency_of_an_ideal_solar_cell_0.5_μm_thick_by_direct_absorption_percent": 30.2}, "ground_state": {"method": "r²SCAN", "program": "dft", "energy_above_hull_meV_per_atom": 51, "magnetic_order": "none"}, "notes_on_the_results": {"notes": ["Every transition is moved up by 0.69 eV, which makes the least direct gap 1.27 eV, as in HSE06. That is also its band gap.", "The transition across r²SCAN's least direct gap, at the zone-boundary point k = (0.5, 0.5, 0), is forbidden or nearly so: its Kane energy 2|p|²/m is under 0.01 eV. No transition at that point up to 3.0 eV higher has a mean Kane energy of 1 eV.", "Some polarisation reaches 1 per μm at 1.34 eV, and at 1.45 eV all of them do, a spread of 0.10 eV. The first polarisation lies at 19° from c and the last along b, 90° apart.", "Up to 8 eV, the mean ε₂, smoothed by 0.1 eV, has peaks of 10 at 2.3 eV and 8.9 at 6.9 eV.", "Light of 589 nm lies above the direct gap, so the index there is the real part of a complex one, which we haven't tested and which can change fast with the wavelength. The mean index doesn't rise from 656 nm to 486, where it is 3.54 and 2.40, so it has no Abbe number.", "Sunlight (AM1.5G) offers 36.6 mA/cm² above the band gap of 1.27 eV, of which a film 500 nm thick on a mirror, with no reflection at its front, absorbs 33.6. With only the radiative loss of a perfect absorber with that gap, a film's efficiency would be 30.2%. That is as uncertain as the absorption near the edge.", "The shift exceeds the gap that it corrects, so the strength of the absorption near the edge is uncertain. r²SCAN misplaces the f levels of Ce, so the transitions from or to them are unreliable.", "Spin–orbit coupling, which is left out, narrows the least direct gap by 0.09 eV, and may move the onsets by as much.", "The remaining notes are on the crystal's structure and ground state.", "Its Ce comes out tetravalent, with no moment, which is doubtful in a compound without N, O, F or Cl: in our tests Ce was trivalent in all 30 such compounds that had a gap and a measured structure, though most of their formulas ask for that. So the real crystal, if it exists, may have moments on Ce, and then a narrower gap or none, whatever the method's usual error."]}, "run_times": {"this_property": ["HSE06 single point with band energies (12 atoms, 80 k-points, bands at 6 k-points): 4.2 min on 16 vCPUs (Intel Xeon).", "r²SCAN single point with independent-particle optics (12 atoms, 162 k-points, 133 bands, k·p interpolation between the k-points): 3.2 min on 4 vCPUs (Intel Xeon).", "r²SCAN single point with independent-particle optics (12 atoms, 162 k-points, 1 k-point for the optics, 42 empty bands): 99 s on 4 vCPUs (Intel Xeon).", "Together these used 86 vCPU-minutes."]}}